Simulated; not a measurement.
{"formula": "PbAc2I2", "space_group": "R-3m", "property": "band gap", "method": {"name": "HSE06, without phonons or spin–orbit coupling, but for the values that name the coupling", "program": "dft", "known_error": "In our tests on ten halides of Tl or Pb, HSE06 without spin–orbit coupling missed the measured gap by 0.3 eV on average, either way."}, "notes": ["The change that spin–orbit coupling makes to the gap is from HSE06 made self-consistent with it.", "In our tests on five halides of Tl or Pb, HSE06's gap with the coupling was 0.4 to 1.0 eV narrower than the measured one.", "Coordinates of k are in the reciprocal axes of the conventional cell.", "The remaining notes are on the crystal's structure and ground state.", "The ground state's two gaps alone don't show whether spin–orbit coupling has inverted the bands."], "caution": "Some of these results are doubtful; see the notes after them.", "structure": {"cell": {"a": 4.834, "c": 32.861}, "sites": [["Pb", "3a", 0, 0, 0], ["Ac", "6c", 0, 0, 0.3895], ["I", "6c", 0, 0, 0.2161]], "relaxed_in": "r²SCAN+rVV10", "starting_structure": "a calculated one from the Open Quantum Materials Database"}, "values": {"band_gap_eV": 0.73, "gap_type": "indirect", "valence_top_at": "Γ", "conduction_bottom_at": "zone-boundary point k = (0, 0.5, 1)", "least_direct_gap_eV": 0.87, "least_direct_gap_at": "zone-boundary point k = (0, 0.5, 1)", "band_gap_with_spin_orbit_eV": 0.37, "least_direct_gap_with_spin_orbit_eV": 0.72}, "ground_state": {"method": "r²SCAN+rVV10", "program": "dft", "energy_above_hull_meV_per_atom": 0, "band_gap_eV": 0.59, "band_gap_with_spin_orbit_eV": 0.27, "magnetic_order": "none"}, "notes_on_the_results": {"notes": ["In so narrow a gap the coupling may have inverted the bands, which this calculation doesn't check."]}, "run_times": {"this_property": ["HSE06 single point with band energies (5 atoms, 100 k-points, bands at 4 k-points): 3.8 min on 16 vCPUs (AMD EPYC).", "HSE06+SOC single point (5 atoms, 100 k-points): 53 min on 32 vCPUs (AMD EPYC).", "HSE06+SOC single point with band energies (5 atoms, 100 k-points, bands at 6 k-points): 56 min on 32 vCPUs (AMD EPYC).", "Together these used 59 vCPU-hours."]}}